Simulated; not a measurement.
{"formula": "Ti(N3)Cl3", "space_group": "P-1", "property": "effective masses", "method": {"name": "r²SCAN+rVV10 without spin–orbit coupling or phonons, as the bare bands' conductivity masses, averaged over each edge's carriers at 300 K", "program": "The DFT code and BoltzTraP2 26.3.1"}, "notes": ["A carrier's mass is the harmonic mean over directions.", "The distance to the next band is the least at one k-point, among the states within 0.1 eV of the edge.", "Values are capped at 50 mₑ. A heavier mass is only rough, and the interpolation's noise can make it far too light.", "Coordinates of k are in the reciprocal axes of the conventional cell.", "The remaining notes are on the crystal's structure and ground state.", "r²SCAN makes azides too stable beside N₂. So an azide can seem stable though the real one would release energy by giving off N₂.", "The gap in r²SCAN+rVV10 is typically 20 to 30% too narrow, by our tests."], "caution": "Some of these results are doubtful; see the notes after them.", "values": {"electron_mass_mₑ": 11, "electron_masses_by_direction_mₑ": {"at 15° from [101]": 6.3, "at 6° from [10−1]": 12, "at 6° from the normal to the ac plane": "over 50"}, "electron_density_of_states_mass_mₑ": 11, "effective_density_of_conduction_states_at_300_K_per_cm3": 8.9e+20, "conduction_bottom_at": "Γ", "distance_to_the_next_conduction_band_eV": 0.03, "hole_mass_mₑ": 6.1, "hole_masses_by_direction_mₑ": {"at 16° from the normal to the ac plane": 3.5, "at 28° from a": 9.2, "at 16° from c": 11}, "hole_density_of_states_mass_mₑ": 9.3, "effective_density_of_valence_states_at_300_K_per_cm3": 7.2e+20, "valence_top_at": "near k = (0.03, 0.31, 0.49)", "distance_to_the_next_valence_band_eV": 0.04}, "structure": {"cell": {"a": 5.783, "b": 6.569, "c": 7.461, "alpha": 87.66, "beta": 82.78, "gamma": 79.11}, "sites": [["Ti", "2i", 0.2184, 0.4309, 0.1362], ["N", "2i", 0.1102, 0.3852, 0.8783], ["N", "2i", 0.2136, 0.2529, 0.7697], ["N", "2i", 0.3107, 0.1323, 0.6702], ["Cl", "2i", 0.1189, 0.1445, 0.2554], ["Cl", "2i", 0.2617, 0.583, 0.3857], ["Cl", "2i", 0.3922, 0.7351, 0.9621]], "relaxed_in": "r²SCAN+rVV10", "starting_structure": "a measured one from the Crystallography Open Database"}, "ground_state": {"method": "r²SCAN+rVV10", "program": "dft", "energy_above_hull_meV_per_atom": 268, "magnetic_order": "none"}, "notes_on_the_results": {"notes": ["Electrons, whose edge lies at Γ: 6.30 mₑ at 15° from [101], 11.6 at 6° from [10−1] and 57 at 6° from the normal to the ac plane, with a harmonic mean of 11.4. Their density-of-states mass, with all bands and valleys, is 10.8 mₑ. At the edge's own wavevector, the next band lies 0.14 eV higher. Among the states within 0.1 eV of the edge, that vertical distance falls to about 0.03 eV."], "on_the_method": {"known_error": "We have no test on bands as narrow as its electrons' and holes', whose masses depend strongly on the functional, and whose real carriers often hop as small polarons."}}, "run_times": {"this_property": ["r²SCAN+rVV10 single point with band energies, 5 runs (14 atoms, 40 k-points): from 9 s (bands at 89 k-points) to 18 s (bands at 320 k-points) on 16 vCPUs (AMD EPYC), summing to 71 s.", "r²SCAN+rVV10 single point with band energies (14 atoms, 40 k-points, bands at 1 k-point): 19 s on 4 vCPUs (AMD EPYC).", "BoltzTraP2, band interpolation and Boltzmann transport (14 atoms, 11 bands, 457 irreducible k-points): 11 s on 4 vCPUs (AMD EPYC).", "Together these used 21 vCPU-minutes."]}}